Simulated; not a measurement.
{"material": "amorphous Ni₅₈Zr₃₅Si₇", "family": "amorphous metals", "design": {"base": "Ni", "second": "Si", "second_percent": 7, "third": "Zr", "third_percent": 35, "fourth": null, "fourth_percent": 0}, "nominal_atomic_percent": {"Ni": 58.0, "Si": 7.0, "Zr": 35.0}, "method": "One cell of this glass, which learned potentials quenched from the melt and DFT then relaxed. One cell's values scatter about the glass's. So fast a quench leaves more disorder than a real glass has, and the composition may really crystallise or unmix. VASP then calculated the cells in r²SCAN at one k-point, without spin. A cell counts as relaxed if no force is over 0.15 eV/Å. For the moduli, our DFT code relaxed the atoms of this cell further, to a tolerance of 0.01 eV/Å, in r²SCAN at one k-point, at VASP's volume and with spin treated as in VASP. No atom moved by more than 0.03 Å. Our DFT code then relaxed the atoms again under each of six strains, at ±1%. A cell gives no moduli if an atom then moves by over 0.15 Å. One k-point is coarse for a metal, so a finer mesh could move the moduli either way. The moduli are Voigt's averages, an upper bound. Neighbours are counted within the mean of their solid-angle shells, and their means are over the atoms. The mean bond length averages each kind of bond's median. The formation energy is from the elements' crystals and molecules, whose runs had their own cutoff and k-meshes, with no correction.", "check_against_measurements": {"summary": "Against measurements on amorphous metals, this method's mean error, and its root-mean-square error in a change, were: density 3% high and 9% (31 cases); Young's modulus 9% low and 17% (58 cases, and 2 with no value). Over amorphous materials of all sorts, they were 1% high and 2% for 50 bond lengths, and 1% high and 13% for 53 coordination numbers. No formation energy or thermal conductivity was compared. Magnetisations were compared almost only for alloys rich in Fe, Co and Ni. The spins start parallel, so a dilute alloy can keep a moment here and really be no ferromagnet, as Co₄₅Y₅₅ did, with 0.12 T. Moduli for which DFT relaxed the atoms under strain, as here, weren't compared with measurements. In those that were, a learned potential proposed how the atoms shift, which relaxes them less fully, and so gives stiffer values. So this record's method is probably further below measured moduli, on average, than that comparison shows.", "properties": {"density": {"bar": "missed, with an error in a change of 9%, against a bar of 5.5% and 80% for predicting no change", "least_change_taken_as_resolved": "10%"}, "Young's modulus": {"bar": "unchecked", "least_change_taken_as_resolved": "22%"}}}, "atoms_in_the_cell": {"Ni": 58, "Si": 7, "Zr": 35}, "density_g_per_cm3": 7.681, "youngs_modulus_gpa": 107.686, "mean_coordination": 11.96, "mean_bond_length_angstrom": 2.748, "formation_energy_ev_per_atom": -0.426, "bulk_modulus_gpa": 158.655, "shear_modulus_gpa": 38.823, "failures": [], "structure_from_the_learned_potential": {"cubic_cell_side_angstrom": 11.384, "positions_angstrom": {"Ni": [[1.58, 2.458, 7.666], [10.002, 4.573, 3.343], [3.381, 1.263, 0.023], [9.241, 8.891, 4.097], [11.122, 1.187, 2.789], [5.994, 6.465, 8.47], [3.067, 3.76, 3.811], [9.161, 6.161, 9.526], [10.142, 8.982, 9.162], [1.623, 4.806, 6.503], [6.655, 4.738, 1.255], [9.012, 11.338, 3.393], [6.621, 1.674, 8.877], [8.023, 5.369, 7.63], [7.738, 9.621, 9.79], [0.417, 9.732, 10.981], [8.409, 1.153, 7.073], [6.03, 2.761, 2.757], [5.253, 10.439, 2.642], [9.472, 0.173, 1.058], [1.921, 0.578, 6.264], [5.578, 1.591, 6.549], [3.94, 5.286, 5.467], [11.233, 2.119, 9.395], [1.845, 5.556, 0.262], [1.249, 8.614, 8.808], [1.462, 11.179, 3.904], [10.673, 2.061, 7.031], [0.911, 5.03, 4.16], [3.175, 4.24, 8.253], [10.385, 8.979, 6.515], [1.16, 8.053, 1.393], [11.151, 4.554, 10.442], [7.022, 4.852, 10.046], [9.492, 2.234, 4.818], [5.426, 8.535, 9.476], [8.151, 10.203, 5.761], [5.356, 5.113, 3.407], [7.534, 3.22, 6.324], [7.097, 8.255, 4.941], [4.657, 3.048, 10.1], [11.293, 6.01, 1.879], [1.686, 5.925, 9.251], [7.091, 0.597, 1.747], [5.405, 8.508, 6.815], [3.535, 10.108, 4.343], [7.63, 4.029, 4.068], [5.805, 10.233, 5.005], [3.4, 2.942, 6.199], [2.52, 10.76, 10.224], [9.569, 7.749, 1.615], [1.922, 8.577, 3.638], [9.057, 6.955, 5.693], [9.971, 2.554, 0.009], [5.063, 8.574, 0.93], [2.229, 1.636, 2.293], [4.107, 10.854, 6.481], [3.561, 9.653, 8.386]], "Si": [[5.338, 6.505, 1.641], [5.427, 3.414, 4.98], [4.871, 1.058, 1.706], [9.183, 10.515, 7.739], [0.211, 4.174, 8.185], [2.195, 6.743, 5.264], [9.464, 9.446, 11.376]], "Zr": [[11.167, 7.177, 10.812], [2.046, 3.303, 10.259], [6.454, 5.953, 5.783], [3.95, 3.589, 1.465], [11.101, 7.267, 4.12], [5.465, 10.737, 10.944], [2.906, 8.275, 10.727], [0.962, 2.514, 4.871], [0.484, 11.173, 8.448], [0.639, 3.641, 1.8], [7.97, 8.019, 7.754], [4.751, 7.974, 3.998], [4.44, 5.592, 10.493], [8.812, 2.463, 2.321], [8.953, 3.383, 8.836], [8.915, 0.501, 10.03], [7.283, 7.402, 11.048], [6.746, 2.502, 11.33], [5.607, 3.904, 7.849], [2.66, 6.264, 2.485], [7.569, 9.529, 2.19], [3.899, 1.17, 4.333], [0.629, 0.791, 0.213], [3.699, 1.136, 8.471], [11.04, 9.905, 2.363], [11.261, 6.838, 7.532], [9.134, 4.965, 0.526], [7.106, 0.994, 4.583], [2.851, 10.32, 1.732], [7.949, 6.424, 3.092], [1.811, 9.333, 6.173], [6.329, 10.737, 7.759], [10.584, 11.275, 5.367], [9.87, 4.511, 5.9], [3.501, 6.988, 7.7]]}}, "structure_relaxed_by_dft": {"cubic_cell_side_angstrom": 11.367, "positions_angstrom": {"Ni": [[1.595, 2.444, 7.677], [10.006, 4.526, 3.381], [3.415, 1.285, 11.338], [9.239, 8.89, 4.084], [11.072, 1.253, 2.824], [6.019, 6.47, 8.397], [3.123, 3.687, 3.755], [9.113, 6.128, 9.477], [10.132, 8.943, 9.139], [1.608, 4.855, 6.538], [6.639, 4.7, 1.187], [8.983, 11.331, 3.424], [6.652, 1.776, 8.785], [8.041, 5.38, 7.541], [7.713, 9.545, 9.785], [0.372, 9.717, 11.018], [8.517, 1.148, 7.099], [5.98, 2.752, 2.763], [5.221, 10.421, 2.617], [9.478, 0.171, 1.074], [1.918, 0.59, 6.27], [5.499, 1.561, 6.518], [3.883, 5.254, 5.436], [11.203, 2.081, 9.371], [1.858, 5.535, 0.285], [1.272, 8.604, 8.856], [1.468, 11.191, 3.908], [10.724, 2.114, 6.999], [0.98, 5.029, 4.201], [3.16, 4.245, 8.231], [10.352, 8.933, 6.435], [1.086, 8.047, 1.439], [11.129, 4.54, 10.4], [6.974, 4.78, 9.956], [9.522, 2.251, 4.768], [5.362, 8.424, 9.53], [8.148, 10.213, 5.738], [5.356, 5.11, 3.383], [7.488, 3.164, 6.396], [7.084, 8.3, 4.894], [4.693, 3.077, 10.047], [11.266, 5.975, 1.902], [1.681, 5.947, 9.254], [7.073, 0.593, 1.729], [5.384, 8.54, 6.795], [3.522, 10.075, 4.418], [7.598, 4.013, 4.137], [5.788, 10.291, 5.021], [3.373, 2.926, 6.175], [2.493, 10.714, 10.277], [9.602, 7.757, 1.627], [1.937, 8.57, 3.658], [8.994, 6.925, 5.652], [9.975, 2.524, 0.008], [5.078, 8.509, 0.935], [2.245, 1.625, 2.235], [4.094, 10.849, 6.528], [3.582, 9.656, 8.451]], "Si": [[5.298, 6.431, 1.592], [5.405, 3.406, 4.962], [4.854, 1.066, 1.688], [9.221, 10.472, 7.713], [0.207, 4.162, 8.173], [2.212, 6.788, 5.29], [9.451, 9.402, 11.362]], "Zr": [[11.121, 7.116, 10.817], [2.025, 3.325, 10.228], [6.388, 6.011, 5.717], [3.926, 3.61, 1.381], [11.087, 7.249, 4.105], [5.432, 10.682, 10.918], [2.865, 8.208, 10.798], [1.0, 2.524, 4.829], [0.509, 11.136, 8.485], [0.627, 3.639, 1.807], [7.951, 8.025, 7.717], [4.832, 8.022, 3.827], [4.451, 5.613, 10.429], [8.739, 2.49, 2.322], [8.934, 3.357, 8.814], [8.872, 0.434, 10.035], [7.341, 7.329, 11.059], [6.74, 2.445, 11.291], [5.55, 3.958, 7.772], [2.644, 6.249, 2.536], [7.568, 9.533, 2.152], [3.909, 1.137, 4.291], [0.676, 0.798, 0.207], [3.67, 1.121, 8.509], [11.006, 9.953, 2.406], [11.217, 6.835, 7.571], [9.09, 4.89, 0.484], [7.126, 1.032, 4.645], [2.845, 10.323, 1.735], [7.98, 6.405, 3.048], [1.743, 9.334, 6.194], [6.363, 10.763, 7.775], [10.59, 11.314, 5.395], [9.87, 4.489, 5.898], [3.48, 7.031, 7.722]]}}, "run_times": ["tight r²SCAN relaxation in our DFT code, 6 runs (100 atoms): 29 to 117 s each on 16 vCPUs (AMD EPYC, Intel Xeon).", "r²SCAN relaxations in our DFT code at a strain of each sign, 32 runs (100 atoms): 49 to 153 s each on 16 vCPUs (AMD EPYC, Intel Xeon)."]}